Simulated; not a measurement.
{"formula": "BaAgAs", "space_group": "P-6m2", "property": "refractive index and optical absorption", "method": {"name": "r²SCAN+rVV10 by independent particles, moved to HSE06's gap, without excitons, local fields, phonons or spin–orbit coupling", "program": "dft", "known_error": "In our tests on 54 crystals with direct gaps over 1.2 eV, it missed the refractive index measured below the gap by 3% on average, while Abbe numbers were about a quarter too high, and absorption near the edge was often only half the measured."}, "notes": ["The onsets share the error of HSE06's gap. In our tests on 80 compounds of Cu or Ag, HSE06 missed the measured gap by 0.35 eV on average, and was usually too narrow.", "Coordinates of k are in the reciprocal axes of the conventional cell."], "caution": "Some of these results are doubtful; see the notes after them.", "structure": {"cell": {"a": 4.594, "c": 13.46}, "sites": [["Ba", "1a", 0, 0, 0], ["Ba", "2g", 0, 0, 0.3342], ["Ag", "1d", "1/3", "2/3", 0.5], ["Ag", "2i", "2/3", "1/3", 0.1669], ["As", "1f", "2/3", "1/3", 0.5], ["As", "2h", "1/3", "2/3", 0.1696]], "relaxed_in": "r²SCAN+rVV10", "starting_structure": "a calculated one from the Alexandria database"}, "values": {"refractive_index_at_long_wavelengths": 3.41, "electronic_permittivity": 11.6, "refractive_index_at_589_nm": 4.19, "refractive_index_at_589_nm_by_polarisation": {"across c": 4.46, "along c": 3.64}, "birefringence_at_long_wavelengths": 0.727, "birefringence_at_589_nm": 0.817, "abbe_number": null, "onset_of_direct_absorption_at_1_per_μm_eV": 0.71, "onset_above_band_gap_eV": 0.2, "onset_of_direct_absorption_at_10_per_μm_eV": 1.92, "direct_absorption_at_589_nm_per_μm": 16, "efficiency_of_an_ideal_solar_cell_0.5_μm_thick_by_direct_absorption_percent": 13.2}, "ground_state": {"method": "r²SCAN+rVV10", "program": "dft", "energy_above_hull_meV_per_atom": 9, "magnetic_order": "none"}, "notes_on_the_results": {"notes": ["Every transition is moved up by 0.33 eV, which makes the least direct gap 0.71 eV, as in HSE06. The band gap in HSE06 is 0.51 eV, and without phonons nothing is absorbed between the two.", "The transition across r²SCAN+rVV10's least direct gap, at a point near k = (0, 0, 0.13), is allowed: its Kane energy 2|p|²/m is 3.35 eV, as a mean over polarisations (5.0 across c and 0.00 along c). That is summed over the 2 transitions within about 0.03 eV of the lowest.", "Some polarisation reaches 1 per μm at 0.71 eV, and at 1.95 eV all of them do, a spread of 1.24 eV. By axis, it is first reached at 0.71 eV across c and 1.95 eV along c.", "Up to 8 eV, the mean ε₂, smoothed by 0.1 eV, has peaks of 18 at 2.6 eV and 9.4 at 4.1 eV.", "Light of 589 nm lies above the direct gap, so the index there is the real part of a complex one, which we haven't tested and which can change fast with the wavelength. The mean index rises by 0.1455 from 656 to 486 nm, for an Abbe number of 22.0, which doesn't count, since the crystal absorbs at or near those wavelengths.", "Sunlight (AM1.5G) offers 66.4 mA/cm² above the band gap of 0.51 eV, of which a film 500 nm thick on a mirror, with no reflection at its front, absorbs 57.3 by direct transitions. With only the radiative loss of a perfect absorber with that gap, a film's efficiency would be 13.2%.", "Spin–orbit coupling, which is left out, narrows the least direct gap by 0.06 eV, and may move the onsets by as much.", "The remaining notes are on the crystal's structure and ground state.", "The crystal lies 9 meV per atom above another structure of this formula, a measured one (COD 7209304) in space group P6_3/mmc.", "In r²SCAN+rVV10, a gap as narrow as this crystal's is often half the real one, or less."]}, "run_times": {"this_property": ["HSE06 single point with band energies, 3 runs (9 atoms, 72 k-points): from 32 s (bands at 1 k-point) to 57 s (bands at 6 k-points) on 16 vCPUs (AMD EPYC), summing to 2.3 min.", "r²SCAN+rVV10 single point with independent-particle optics (9 atoms, 192 k-points, 126 bands, k·p interpolation between the k-points): 55 s on 4 vCPUs (AMD EPYC).", "r²SCAN+rVV10 single point with independent-particle optics (9 atoms, 192 k-points, 1 k-point for the optics, 28 empty bands): 31 s on 4 vCPUs (AMD EPYC).", "Together these used 42 vCPU-minutes."]}}